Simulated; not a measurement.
{"formula": "MgZnTi2O6", "space_group": "R3", "property": "dielectric response", "method": {"name": "r²SCAN perturbation theory, at 0 K", "program": "dft", "known_error": "In our tests against measurements, in r²SCAN, electronic permittivities under 5, in transition metals' compounds, were typically 10% off (4 crystals), and static ones from 20 to 40 were 16% off (20, mostly measured at room temperature)."}, "notes": ["The indices and the reflectance, at normal incidence, hold well below the gap and above the vibrations, and the polarisability is by Clausius and Mossotti's relation. A single permittivity is a mean over directions, and the single index and the reflectance follow from the mean electronic permittivity. The principal indices are listed lowest first, and the birefringence is their spread.", "Tensors have x along a and y in the plane of a and b, and a Born tensor is that of the atom at its site's listed position, with a row for each direction of the field. An element's sites are numbered in the structure's order.", "The listed frequencies are harmonic, at Γ and transverse, with each degenerate set given once. Stability away from Γ wasn't calculated.", "The static permittivity is for a cell that keeps its shape, so it leaves out any part from a piezoelectric strain.", "The remaining notes are on the crystal's structure and ground state.", "In a wide-gap oxide of Ti, V, Nb, Ta, Mo or W, the gap in r²SCAN is typically 0 to 15% below the measured edge of absorption, by our tests."], "caution": "Some of these results are doubtful; see the notes after them.", "values": {"static_permittivity": 21.3, "electronic_permittivity": 4.86, "ionic_permittivity": 16.4, "refractive_index": 2.2, "principal_refractive_indices": [2.036, 2.283, 2.283], "birefringence": 0.246, "reflectance_below_the_gap": 0.141, "electronic_polarisability_Å3_per_formula_unit": 13.8, "static_permittivity_tensor": [[23.8, 0, 0], [0, 23.8, 0], [0, 0, 16.4]], "electronic_permittivity_tensor": [[5.21, 0, 0], [0, 5.21, 0], [0, 0, 4.15]], "born_charges_e": [{"site": "Mg", "mean": 2.41, "tensor": [[2.29, -0.03, 0], [0.03, 2.29, 0], [0, 0, 2.64]]}, {"site": "Zn", "mean": 2.62, "tensor": [[2.49, -0.02, 0], [0.02, 2.49, 0], [0, 0, 2.9]]}, {"site": "Ti1", "mean": 4.89, "tensor": [[5.68, -0.36, 0], [0.36, 5.68, 0], [0, 0, 3.32]]}, {"site": "Ti2", "mean": 4.79, "tensor": [[5.64, 0.27, 0], [-0.27, 5.64, 0], [0, 0, 3.09]]}, {"site": "O1", "mean": -2.46, "tensor": [[-2.91, -1.0, 0.06], [-0.99, -2.44, 0.57], [0, 0.56, -2.03]]}, {"site": "O2", "mean": -2.44, "tensor": [[-1.95, 0.42, 0.65], [0.32, -3.43, -0.29], [0.6, -0.26, -1.95]]}], "infrared_active_frequencies_cm-1": [151, 187, 239, 271, 286, 305, 315, 342, 395, 404, 432, 478, 487, 505, 534, 633, 697, 710], "permittivity_that_each_adds": [1.72, 1.23, 0.2, 2.07, 2.77, 1.43, 2.27, 0.59, 0.03, 0.0, 1.83, 0.01, 0.0, 0.59, 1.58, 0.01, 0.11, 0.0], "other_optical_frequencies_cm-1": [], "highest_polar_longitudinal_frequency_cm-1": 791}, "structure": {"cell": {"a": 5.06, "c": 13.89}, "sites": [["Mg", "3a", 0, 0, 0], ["Zn", "3a", 0, 0, 0.2847], ["Ti", "3a", 0, 0, 0.4995], ["Ti", "3a", 0, 0, 0.7895], ["O", "9b", 0.0167, 0.6482, 0.0669], ["O", "9b", 0.0399, 0.3506, 0.5592]], "relaxed_in": "r²SCAN", "starting_structure": "a calculated one from the Materials Project"}, "ground_state": {"method": "r²SCAN", "program": "dft", "energy_above_hull_meV_per_atom": 4, "magnetic_order": "none"}, "notes_on_the_results": {"notes": ["The k-mesh may be coarse for the vibrations. It wasn't refined further, since a small error in their forces would change the static permittivity by under 4%.", "Of the 16.4 that the ions add to the mean permittivity, 2.77 comes from the vibration at 286 cm⁻¹ (kinetic energy 77% O and 13% Ti), 2.27 from that at 315 cm⁻¹ (41% Mg, 30% O and 28% Ti) and 2.07 from that at 271 cm⁻¹ (66% O and 21% Ti). The lowest vibration that adds 0.1 or more is at 151 cm⁻¹ (68% Zn and 16% O), and adds 1.72. The polar vibrations' mean frequency, weighted by what each adds and taken over inverse squares, is 263 cm⁻¹.", "The lowest optical vibration's kinetic energy is 68% Zn and 16% O, and the highest one's 98% O."]}, "run_times": {"this_property": ["r²SCAN DFPT Γ-point phonons, permittivity and Born charges with their ground state (10 atoms, 98 k-points, further k-points of its own for the field's response): 72 s on 4 vCPUs (Intel Xeon Platinum 8124M)."]}}